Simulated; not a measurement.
{"formula": "MgCo4Sn6", "space_group": "I-42m", "property": "electric field gradients and quadrupole couplings", "method": {"name": "r²SCAN", "program": "dft", "known_error": "In our tests on 74 crystals, 83 quadrupole couplings of various elements lay typically 10% from the measured ones, and within 25% four times in five, though small ones can be far off."}, "notes": ["The gradients are for atoms at rest. Vzz is the tensor's principal value of largest size. A coupling is the size of eQVzz/h, for the isotope's tabulated quadrupole moment Q (Stone, IAEA, INDC(NDS)-0833, 2021). A site's number counts its element's sites in the structure's order.", "Spin–orbit coupling is left out, which can move the gradients at and beside Sn. In our tests it moved some heavy elements' by next to nothing, and Bi's in Bi₂Se₃ by over half.", "The remaining notes are on the crystal's structure and ground state.", "r²SCAN puts the magnetic metals Cr, Fe and Co too low in energy beside many of their compounds, so one that has been made can seem unstable, most of all where that element is among its competing phases. r²SCAN puts grey tin, the reference for Sn, about 0.1 eV per atom too far below white tin, the metal (against the real difference in Mehl et al., arXiv:2010.07168). So a metal's formation energy can be about 0.1 eV too high for each Sn atom, as our fit to measured intermetallics also finds, with a wide scatter. That changes its energy above the hull only where elemental Sn is a competing phase."], "caution": "Some of these results are doubtful; see the notes after them.", "structure": {"cell": {"a": 6.578, "c": 9.345}, "sites": [["Mg", "2a", 0, 0, 0], ["Co", "8i", 0.175, 0.175, 0.4267], ["Sn", "4c", 0, 0.5, 0], ["Sn", "8i", 0.1673, 0.1673, 0.7119]], "relaxed_in": "r²SCAN", "starting_structure": "a calculated one from the Open Quantum Materials Database"}, "values": {"sites": {"Mg": {"Vzz_1e21_V_per_m2": 1.02, "asymmetry": 0.0, "isotope": "25Mg", "quadrupole_coupling_size_MHz": 4.92, "highest_NQR_line_MHz": 1.47}, "Co": {"Vzz_1e21_V_per_m2": -2.49, "asymmetry": 0.37, "Vzz_axis": "at right angles to c", "isotope": "59Co", "quadrupole_coupling_size_MHz": 25.3, "highest_NQR_line_MHz": 5.35}, "Sn1": {"Vzz_1e21_V_per_m2": 24.2, "asymmetry": 0.95}, "Sn2": {"Vzz_1e21_V_per_m2": -24.8, "asymmetry": 0.05}}}, "ground_state": {"method": "r²SCAN", "program": "dft", "energy_above_hull_meV_per_atom": 52, "magnetic_order": "none"}, "notes_on_the_results": {"notes": ["By Löwdin's projections, Co's d orbitals hold 8.13 electrons, and dxy + dx²−y² − (dxz + dyz)/2 − dz² is −0.13, with z along the axis of Vzz. These counts move charge from anions to cations, so they compare only between sites with like neighbours, and to about 0.03 electron. A positive imbalance makes Vzz more positive, but uneven p orbitals, which aren't counted, often outweigh it.", "At Mg, Sn1 and Sn2, a coarser mesh of k-points may change the gradient by up to a quarter, or by 0.04 × 10²¹ V/m² where it is small.", "Where the asymmetry is near 1, Vzz's sign and axis say little."]}, "run_times": {"this_property": ["r²SCAN single point with electric field gradients (11 atoms, 10×10×10 k-mesh): 20 s on 16 vCPUs (AMD EPYC).", "r²SCAN single point with electric field gradients (11 atoms, 432 k-points): 30 s on 4 vCPUs (AMD EPYC).", "r²SCAN single point (11 atoms, 432 k-points): 49 s on 4 vCPUs (AMD EPYC).", "Together these used 11 vCPU-minutes."]}}